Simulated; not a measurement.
{"formula": "CoAs3", "space_group": "Im-3", "property": "the elastic constants, and the bulk, shear and Young's moduli", "method": {"name": "small strains, starting from the crystal as relaxed in r²SCAN+D4", "program": "our DFT code", "run_in": "r²SCAN+D4", "as_run": ["Our DFT code strained the relaxed crystal, in r²SCAN+D4."], "in_general": "The cell is strained slightly along each independent direction, its atoms are relaxed, and the elastic constants are read from the stresses, in the ground state's own method and magnetic order. The moduli are Hill's means for a dense polycrystal at 0 K. They say how a perfect crystal gives at first, and nothing of when it yields or breaks. Our DFT code, VASP or ABINIT gives the forces and stresses, and our own scripts fit the constants to them. Outside our DFT code they also relax the atoms, and they correct VASP's stress for its cutoff."}, "notes": ["Our DFT code strained the relaxed crystal, in r²SCAN+D4."], "structure": {"cell": {"a": 8.17}, "sites": [["Co", "8c", 0.25, 0.25, 0.25], ["As", "24g", 0, 0.1507, 0.3416]], "relaxed_in": "r²SCAN+D4", "starting_structure": "a measured one from the Crystallography Open Database"}, "values": {"bulk_modulus_in_GPa": 128, "shear_modulus_in_GPa": 99, "Young's_modulus_in_GPa": 237}, "notes_on_the_results": {"notes": ["Elastic constants in GPa (atoms relaxed under strains of about 1%): C₁₁ = 279, C₁₂ = 52.5, C₄₄ = 90.9.", "A polycrystal, by Hill's mean: bulk modulus 128 GPa, shear modulus 99.2 GPa, Young's modulus 237 GPa, Poisson's ratio 0.19.", "A scan of these strained cells with the program dftd4 found no sharp step in D4."]}, "run_times": {"this_calculation": ["Our DFT code, r²SCAN+D4 relaxation in a fixed cell for the elastic constants, 3 runs (16 atoms, 10×10×10 k-mesh): from 24 s (2 steps) to 3.7 min (5 steps) on 16 vCPUs (AMD EPYC), summing to 7.0 min.", "dftd4, D4 dispersion coefficients under strain (16 atoms): 1 s on 4 vCPUs (AMD EPYC).", "Together these used 1.9 vCPU-hours."]}}